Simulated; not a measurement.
{"formula": "Au3In", "space_group": "I4/mmm", "property": "Bader charges", "method": {"name": "r²SCAN, with Bader's analysis of the density", "program": "our DFT code", "known_error": "In our tests on over 100 crystals, our DFT code's and VASP's mean charges of an element differed by 0.01 e in the median, and by about 0.3 e at most, in perchlorates, where our DFT code's match a calculation with all the electrons."}, "notes": ["A Bader charge is not an oxidation state: in a salt it's usually smaller, and in an alloy it also counts how the atoms share the space.", "Our own script averages the atoms' charges, and gives any maximum of the density on a bond between two like atoms of a non-metal or metalloid to those atoms.", "Electrons between the atoms, as in an electride, count as an atom's unless the density has a maximum there.", "The values leave out spin–orbit coupling."], "structure": {"cell": {"a": 4.148, "c": 8.543}, "sites": [["Au", "2a", 0, 0, 0], ["Au", "4d", 0, 0.5, 0.25], ["In", "2b", 0, 0, 0.5]], "relaxed_in": "r²SCAN", "starting_structure": "a calculated one from the Alexandria database"}, "values": {"mean_charges_e": {"Au": -0.31, "In": 0.93}, "mean_basin_volumes_Å3": {"Au": 19.4, "In": 15.4}}, "ground_state": {"method": "r²SCAN", "program": "our DFT code", "energy_above_hull_meV_per_atom": 9, "magnetic_order": "none"}, "notes_on_the_results": {"notes": ["The remaining notes are on the crystal's structure and ground state.", "Another structure of this formula, a measured one (COD 1510500) in space group Pmmn, lies 8 meV per atom below the crystal."]}, "run_times": {"this_property": ["Our DFT code, r²SCAN single point with Bader charges (4 atoms, 3,200 k-points): 18 s on 4 vCPUs (AMD EPYC)."]}}